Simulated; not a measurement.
{"title": "The residual resistivity of Al3Zr (D023) with Zr on sites of Al, 12.0 for each 100 of all its sites, which is 16% of its Al sites", "composition, at.%": {"Zr": 37.0, "Al": 63.0}, "the perfect crystal": "Al3Zr (D023), I4/mmm (139)", "series": ["The residual resistivity of Al3Zr (D023) with Zr on sites of Al", "The residual resistivity of Al3Zr (D023) with defects, about 12 for each 100 of all the crystal's sites", "The residual resistivity of aluminides with the other element on sites of Al, about 12 for each 100 of all the crystal's sites"], "method": "The Kubo–Greenwood formula, summed by our own script on the levels and velocities of plane-wave PAW DFT in VASP 6.6.1, in r²SCAN, PBEsol and LDA, all on structures that PBEsol relaxed at 400 eV on 2×2×2 k-points. Each method has one self-consistent run on each cell, on 8 other inequivalent k-points, at 400 eV, with a Gaussian smearing of 0.1 eV and the PBE PAW datasets Al and Zr_sv. The runs have no spin, and no moments were tried. A periodic cell conducts perfectly by itself, so each one's conductivity, as a mean over directions, was summed with an added scattering rate η of 0.1 to 0.5 eV (a Lorentzian's half width), and fitted to 1/(ρ + aη) + cη. The result is the cells' mean ρ, and the extrapolation is our own. The atoms are at rest, so it leaves out phonons, as well as grain boundaries, surfaces, spin–orbit coupling and localisation beyond the cell.", "structures found by": "Three supercells of different shapes each had 52 Zr and 156 Al sites. In each, 25 random Al atoms were replaced by Zr. Each cell was shaken and relaxed on the learned potential PET-MAD, and PBEsol then relaxed its atoms and its cell. The disorder is frozen in, and wasn't annealed. We didn't calculate whether the crystal would hold so much, or would hold it in this form, so a real film may instead have other defects, clusters or a second phase.", "our tests": "We compared about 680 of our results with about 3 defects for each 100 sites, in PBEsol, with the dilute limit by another method and program, which they needn't match exactly. In hosts with ample carriers, about 530 defects with no spin gave a median of 0.99 times that limit, with four fifths between 0.78 and 1.22 times, and all between 0.3 and 2.5. Another 70 weak scatterers, whose limit is under 5 µΩ·cm, gave 0.8 to 2.3 times, and 34 that were run with spin 0.2 to 1.9. In semimetals and other hosts with few carriers, 46 gave 0.1 to 3.3 times. That leaves out the cases that we call unresolved and ten whose guests lay in another place, and no larger amount was compared. The functionals share these errors, so their spread is no bound on them.", "lab check": "This method narrowly passed its lab check on crystals. r²SCAN (or PBEsol, for three with moments) was off by a factor of 1.32 on average, where our limit for passing is 1.35, against the measured residual resistivities of 21 crystals with 2 to 26% of vacancies or solutes. It gave 0.6 to 1.3 times the measured value, but 3.5 times for one nitride whose perfect crystal is unstable. It put in the right order all ten pairs that differ only in amount, and whose measured values differ by over 20%. None had interstitials or exchanged atoms, and none was of NiAl, TiN, Ru, Mo, Rh or Ir.", "results": {"r²SCAN": {"the residual resistivity, in µΩ·cm": 166, "the same from each cell alone, µΩ·cm": [176, 157, 165], "the same from η of 0.2 to 0.6 eV, µΩ·cm": 167, "the same for the perfect crystal, which should give zero, µΩ·cm": 1.9, "states at the Fermi level, per eV and atom": 0.49, "the perfect crystal's states there": 0.24}, "PBEsol": {"the residual resistivity, in µΩ·cm": 160, "the same from each cell alone, µΩ·cm": [170, 153, 159], "the same from η of 0.2 to 0.6 eV, µΩ·cm": 161, "the same for the perfect crystal, which should give zero, µΩ·cm": 2.5, "states at the Fermi level, per eV and atom": 0.54, "the perfect crystal's states there": 0.26}, "LDA": {"the residual resistivity, in µΩ·cm": 160, "the same from each cell alone, µΩ·cm": [169, 152, 159], "the same from η of 0.2 to 0.6 eV, µΩ·cm": 161, "the same for the perfect crystal, which should give zero, µΩ·cm": 2.5, "states at the Fermi level, per eV and atom": 0.54, "the perfect crystal's states there": 0.26}}, "the methods' range, as % of their mean": 4, "the resistivity over the number of defects for each 100 of all the sites, µΩ·cm": {"r²SCAN": 14, "PBEsol": 13, "LDA": 13}, "each element's rough share of the states at the Fermi level within the atoms' spheres, in r²SCAN, %": {"Zr": 88, "Al": 12}, "the relaxed cells, in PBEsol": {"density, g/cm³": 4.66, "the perfect crystal's density, g/cm³": 4.19, "swelling over the perfect crystal with as many sites, % by volume (unsure by 0.5 points or more)": 6.1, "the largest principal strain of any cell against the perfect crystal, at equal volumes, % (unsure by up to 2 points)": 2.2, "rms move of the atoms from their sites, Å": 0.13, "shortest and typical distance from an atom of the first element to the nearest of the second, Å": {"Zr–Zr": [2.78, 2.98], "Zr–Al": [2.75, 2.84], "Al–Al": [2.65, 2.84]}}, "the first cell": {"vectors, Å": [[-8.2, -12.281, 0.019], [12.274, -8.17, -0.015], [-0.027, -0.009, 17.284]], "atoms, Å": [["Al", 2.01, -16.45, 0.09], ["Al", 0.07, -14.37, 0.05], ["Al", 1.86, -16.46, 4.31], ["Al", -0.12, -14.31, 4.28], ["Al", -0.04, -16.38, 6.49], ["Al", -0.01, -16.33, 10.67], ["Al", 4.11, -18.37, 8.53], ["Al", 2.07, -16.39, 8.52], ["Al", 1.77, -16.41, 12.94], ["Al", 2.01, -18.49, 15.24], ["Al", 1.98, -18.5, 2.19], ["Al", 3.87, -14.29, 0.08], ["Al", 4.04, -14.22, 4.29], ["Al", 4.09, -16.43, 10.65], ["Al", -2.06, -12.67, 0.04], ["Al", -3.97, -10.17, 0.05], ["Al", -2.0, -12.23, 4.39], ["Al", -4.0, -10.25, 4.37], ["Al", -4.04, -12.26, 6.52], ["Al", -4.07, -12.23, 10.86], ["Al", -2.07, -12.22, 8.64], ["Al", -0.01, -14.28, 12.99], ["Al", -2.08, -12.27, 12.89], ["Al", -2.14, -14.42, 15.15], ["Al", -2.08, -14.42, 2.18], ["Al", 1.9, -12.18, 17.26], ["Al", 1.95, -12.2, 4.28], ["Al", 0.03, -10.19, 4.4], ["Al", -0.01, -12.19, 6.54], ["Al", 0.03, -12.22, 10.72], ["Al", 4.02, -14.52, 8.53], ["Al", 1.95, -12.35, 12.98], ["Al", 1.96, -14.27, 15.21], ["Al", 1.94, -14.27, 2.2], ["Al", 4.01, -10.32, 17.25], ["Al", 6.08, -12.2, 4.29], ["Al", 4.05, -10.17, 4.3], ["Al", 3.98, -12.25, 6.3], ["Al", 3.99, -12.28, 11.1], ["Al", 5.52, -12.29, 8.68], ["Al", -4.09, -6.21, 13.05], ["Al", 6.05, -12.35, 13.02], ["Al", 6.12, -14.43, 15.03], ["Al", 6.13, -14.28, 2.3], ["Al", -2.03, -4.08, 0.02], ["Al", 8.13, -10.29, 0.0], ["Al", -1.97, -4.03, 4.29], ["Al", 8.07, -10.21, 4.29], ["Al", 8.22, -12.26, 6.12], ["Al", 8.15, -12.32, 11.23], ["Al", -4.1, -10.16, 8.65], ["Al", 6.13, -16.27, 8.57], ["Al", -4.11, -10.18, 12.92], ["Al", 6.18, -16.36, 12.93], ["Al", -1.99, -7.88, 0.06], ["Al", -3.96, -6.09, 0.04], ["Al", -2.0, -8.12, 4.39], ["Al", -4.01, -6.13, 4.29], ["Al", -4.12, -8.05, 6.55], ["Al", -4.13, -8.07, 10.72], ["Al", -0.01, -10.25, 8.65], ["Al", -2.13, -8.06, 8.65], ["Al", -0.05, -10.24, 12.81], ["Al", -2.06, -8.11, 12.89], ["Al", -2.0, -10.21, 14.67], ["Al", -1.97, -10.21, 2.5], ["Al", 1.92, -8.32, 17.25], ["Al", 0.06, -6.1, 0.03], ["Al", 2.02, -8.18, 4.34], ["Al", 0.03, -6.13, 4.35], ["Al", -0.01, -8.15, 6.5], ["Al", -0.08, -8.15, 10.81], ["Al", 4.05, -10.04, 8.67], ["Al", 2.02, -8.19, 8.63], ["Al", 4.1, -10.16, 12.99], ["Al", 1.91, -8.2, 12.97], ["Al", 1.93, -10.22, 2.04], ["Al", 6.1, -8.24, 0.04], ["Al", 4.05, -6.2, 0.04], ["Al", 6.08, -8.21, 4.32], ["Al", 4.06, -6.2, 4.35], ["Al", 4.12, -8.18, 6.54], ["Al", 4.16, -8.16, 10.79], ["Al", 8.16, -10.45, 8.63], ["Al", 8.2, -10.25, 13.02], ["Al", 6.09, -10.29, 15.15], ["Al", 6.07, -10.28, 2.12], ["Al", 10.19, -8.19, -0.01], ["Al", 8.14, -6.19, 0.03], ["Al", 8.09, -6.22, 4.3], ["Al", 8.15, -8.27, 6.42], ["Al", 8.23, -8.28, 10.78], ["Al", 0.06, -1.99, 8.6], ["Al", 10.19, -8.23, 8.6], ["Al", 10.14, -8.26, 12.91], ["Al", 10.2, -10.24, 15.12], ["Al", 10.24, -10.23, 2.07], ["Al", 0.02, -6.15, 8.61], ["Al", -1.77, -4.08, 8.61], ["Al", -2.07, -4.06, 13.02], ["Al", -2.03, -6.06, 15.17], ["Al", -1.97, -6.05, 2.2], ["Al", 2.05, -4.2, 0.04], ["Al", 0.08, -2.05, 0.01], ["Al", 2.04, -4.15, 4.34], ["Al", 0.09, -2.11, 4.32], ["Al", 0.09, -4.09, 6.45], ["Al", 0.06, -4.06, 10.79], ["Al", 4.11, -6.14, 8.67], ["Al", 2.09, -4.09, 8.64], ["Al", 1.98, -4.05, 12.91], ["Al", 1.96, -6.24, 15.21], ["Al", 2.01, -6.19, 2.19], ["Al", 6.14, -4.17, 4.35], ["Al", 4.08, -4.09, 6.51], ["Al", 8.19, -6.08, 8.57], ["Al", -2.08, -16.35, 8.64], ["Al", 8.38, -6.25, 13.0], ["Al", 6.11, -6.22, 15.19], ["Al", 6.12, -6.19, 2.17], ["Al", -6.12, -12.23, 0.04], ["Al", 4.11, -18.36, 0.06], ["Al", -6.2, -12.31, 4.31], ["Al", 4.04, -18.51, 4.28], ["Al", -8.2, -12.29, 6.43], ["Al", 4.05, -20.42, 10.75], ["Al", -4.08, -14.33, 8.68], ["Al", -6.11, -12.21, 8.62], ["Al", -6.16, -12.18, 13.03], ["Al", 2.02, -1.95, 15.12], ["Al", 2.05, -2.05, 2.21], ["Zr", 0.0, -16.43, 2.1], ["Zr", 0.08, -16.41, 15.31], ["Zr", 2.0, -18.44, 10.58], ["Zr", 1.97, -18.51, 6.54], ["Zr", 3.91, -18.36, 12.93], ["Zr", 3.87, -16.31, 2.21], ["Zr", 3.88, -16.33, 15.28], ["Zr", 6.13, -16.17, 0.13], ["Zr", 6.18, -16.36, 4.26], ["Zr", 4.07, -16.36, 6.2], ["Zr", -3.99, -12.24, 2.1], ["Zr", -3.99, -12.18, 15.24], ["Zr", -2.0, -14.24, 10.69], ["Zr", -2.07, -14.3, 6.58], ["Zr", 0.05, -14.23, 8.6], ["Zr", -0.04, -12.28, 2.1], ["Zr", -0.15, -12.36, 15.19], ["Zr", -0.61, -10.28, 17.24], ["Zr", 2.07, -14.35, 10.76], ["Zr", 1.98, -14.32, 6.44], ["Zr", 2.23, -12.23, 8.67], ["Zr", 3.94, -14.53, 12.96], ["Zr", 3.96, -12.24, 2.13], ["Zr", 4.07, -12.38, 15.2], ["Zr", 6.11, -12.48, 0.03], ["Zr", 6.04, -14.31, 10.76], ["Zr", 6.13, -14.18, 6.5], ["Zr", 8.04, -13.67, 8.66], ["Zr", 8.24, -12.22, 2.08], ["Zr", 8.18, -12.28, 15.22], ["Zr", -6.1, -10.21, 10.65], ["Zr", -6.04, -10.29, 6.56], ["Zr", -6.11, -10.1, 15.2], ["Zr", -6.08, -10.22, 2.21], ["Zr", -3.87, -8.09, 2.13], ["Zr", -3.89, -8.16, 15.25], ["Zr", -2.1, -10.14, 10.67], ["Zr", -2.07, -10.11, 6.64], ["Zr", -0.01, -8.14, 2.11], ["Zr", -0.14, -8.13, 15.2], ["Zr", 2.0, -10.16, 10.8], ["Zr", 2.03, -10.14, 6.54], ["Zr", 1.89, -10.29, 14.96], ["Zr", 4.03, -8.22, 2.06], ["Zr", 4.06, -8.24, 15.27], ["Zr", 6.13, -10.4, 10.73], ["Zr", 6.09, -10.34, 6.59], ["Zr", 6.25, -8.24, 8.66], ["Zr", 6.22, -8.15, 12.95], ["Zr", 8.11, -8.25, 2.02], ["Zr", 8.17, -8.26, 15.31], ["Zr", 10.2, -8.31, 4.28], ["Zr", 10.21, -10.3, 10.62], ["Zr", 10.27, -10.28, 6.59], ["Zr", 0.01, -1.99, 12.94], ["Zr", -2.06, -6.07, 10.69], ["Zr", -1.98, -6.07, 6.58], ["Zr", 0.0, -6.03, 12.97], ["Zr", 0.02, -4.1, 2.05], ["Zr", -0.02, -4.06, 15.29], ["Zr", 1.96, -6.24, 10.64], ["Zr", 2.06, -6.16, 6.61], ["Zr", 3.95, -6.16, 12.97], ["Zr", 4.03, -4.24, 2.17], ["Zr", 3.94, -4.22, 15.19], ["Zr", 6.08, -4.09, 17.24], ["Zr", -4.19, -14.42, 0.04], ["Zr", -4.09, -14.31, 4.34], ["Zr", 4.12, -4.08, 10.88], ["Zr", 6.28, -6.12, 10.65], ["Zr", 6.12, -6.14, 6.56], ["Zr", -1.86, -16.51, 13.07], ["Zr", 12.22, -8.24, 2.01], ["Zr", 12.17, -8.19, 15.27], ["Zr", 2.05, -1.9, 10.63], ["Zr", 2.07, -2.01, 6.6], ["Zr", -4.17, -14.31, 13.02]]}, "run_times": ["relaxations with the learned potential PET-MAD, and not DFT, 4 runs (208 atoms): 41 to 86 s each on 4 vCPUs (AMD EPYC).", "PBEsol relaxation, in VASP, 4 runs (208 atoms): 794 to 5,958 s each on 32 vCPUs (AMD EPYC, Intel Xeon).", "r²SCAN single point with optical matrix elements, in VASP, 6 runs (208 atoms): 1,981 to 3,956 s each on 32 vCPUs (AMD EPYC).", "PBEsol single point with optical matrix elements, in VASP, 6 runs (208 atoms): 833 to 2,735 s each on 32 vCPUs (AMD EPYC, Intel Xeon).", "LDA single point with optical matrix elements, in VASP, 6 runs (208 atoms): 992 to 3,305 s each on 32 vCPUs (AMD EPYC, Intel Xeon)."]}